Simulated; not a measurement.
{"formula": "Sc2TiCu", "space_group": "P4/mmm", "property": "magnetocrystalline anisotropy and orbital moments", "method": {"name": "r²SCAN with spin–orbit coupling, in the projected form, by second variation, summed by tetrahedra", "program": "dft", "known_error": "On 20 ferromagnetic metals in our tests, given their measured structures and orders, it had the measured easy direction for 16 and the anisotropy constant within a factor of two for 10, but another order can reverse its sign. r²SCAN has no unique form for spins that can tilt. On 60 random magnets with small cells, in the DFT code but with smearing, older PAW data and coarser k-meshes, the spin–orbit part in its multicollinear form, which we trust less, differed from the projected form's by a median of 21%, and had the other sign for 6. In the projected form, second variation came within 10% of self-consistent runs for 56 of the 58 of those that had both."}, "notes": ["In the calculated order, spins are opposed in all of the Ti–Ti pairs at 3.16 Å and in none at 4.47 Å. The real crystal's pattern can be another.", "The anisotropy is for 0 K, and includes the dipolar energy. We haven't tested the orbital moments against measurements.", "The remaining notes are on the crystal's structure and ground state.", "r²SCAN can give a metal moments that are too large, or that the real one lacks, and can choose the wrong order."], "structure": {"cell": {"a": 3.162, "c": 7.662}, "sites": [["Sc", "2g", 0, 0, 0.2789], ["Ti", "1c", 0.5, 0.5, 0], ["Cu", "1d", 0.5, 0.5, 0.5]], "relaxed_in": "r²SCAN", "starting_structure": "a calculated one from the Alexandria database"}, "values": {"anisotropy_constant_MJ_per_m3": 0.01, "anisotropy_energy_meV_per_magnetic_atom": 0.005, "easy_axis": "c", "direction_is_clear_of_the_k_point_error": true, "orbital_moments_μB": {"spins along c": {"Ti": -0.014, "Cu": 0.0}, "spins along a": {"Ti": -0.018, "Cu": 0.004}}}, "ground_state": {"method": "r²SCAN", "program": "dft", "energy_above_hull_meV_per_atom": 98, "magnetic_order": "antiferromagnetic"}, "notes_on_the_results": {"notes": ["Spin–orbit coupling is added to the collinear state by second variation. In r²SCAN the spin moments within atomic spheres are Ti ±1.30 μB.", "The easy axis is c. Spins at right angles to it, along a, cost 0.0050 meV per magnetic atom more, so K = 0.0104 MJ/m³, to within about 0.0007 from the k-points and how they are summed.", "In meV per magnetic atom, the energy along a less that along c is made of −0.0053 from spin–orbit coupling in second variation with smearing, +0.0003 from removing the smearing and +0.0100 from the dipolar fields between the atoms (without a sample's shape). Half the change in each element's spin–orbit energy is Sc +0.0013, Ti −0.0053, Cu −0.0012. That splits what two elements cause together equally between them, and would add up to the first part if second order were exact.", "Orbital moments are means over a site's atoms, projected on orthogonalised (Löwdin) atomic orbitals, in second variation, and positive where parallel to the atom's spin.", "The dipolar part is summed over the spin density of the run without spin–orbit coupling. It leaves out each atom's field on itself, taking an atom to be all the points that lie nearest to it. With touching spheres as the atoms, it would be +0.0113 meV per magnetic atom, in place of +0.0100.", "In its projected form, r²SCAN sees the spin density only along the direction that is being tested, so a tilt of the spins away from that direction has no exchange field.", "The finest k-mesh has 3,240 points. The directions' energies are summed on it by tetrahedra, which have no smearing but converge more slowly with the k-mesh. The density, the spin and orbital moments and the elements' shares have a Gaussian smearing of 0.1 eV. The PAW data and the cutoff, of 495 eV, are the defaults of the DFT code."]}, "run_times": {"this_property": ["r²SCAN single point (8 atoms, 405 k-points, spin-polarised): 25 s on 4 vCPUs (Intel Xeon).", "NumPy and SciPy, dipolar sum over the spin density: 5 s on 4 vCPUs (Intel Xeon).", "r²SCAN single point with force-theorem magnetic anisotropy, continued from the converged state (8 atoms, 405 k-points, 3,240-point k-mesh for the non-self-consistent bands, spin-polarised): 3.8 min on 4 vCPUs (Intel Xeon).", "Together these used 17 vCPU-minutes."]}}